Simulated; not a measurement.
{"formula": "C20H24N4O8", "space_group": "P-1", "property": "refractive index and optical absorption", "method": {"name": "r²SCAN+rVV10 by independent particles, moved to HSE06's gap, without excitons, local fields, phonons or spin–orbit coupling", "program": "dft", "known_error": "In our tests on three crystals of molecules or rare-gas atoms the refractive index was 6 to 9% too high, partly because their relaxed cells are denser than the measured ones."}, "notes": ["Local fields, which are strong in a molecule or a molecular ion, would lower the index most along its bonds, and can halve the birefringence, though they hardly changed a carbonate's.", "The onsets rest on HSE06's gap, which is too narrow in such crystals, and leave out excitons, which lower a real edge and so take back much of that error, or reverse it. In our two tests, that gap lay 0.3 and 0.4 eV above the measured edge of absorption.", "Coordinates of k are in the reciprocal axes of the conventional cell."], "caution": "Some of these results are doubtful; see the notes after them.", "structure": {"cell": {"a": 3.851, "b": 9.318, "c": 13.91, "alpha": 93.47, "beta": 93.93, "gamma": 92.38}, "sites": [["C", "2i", 0.0047, 0.3973, 0.1649], ["C", "2i", 0.0741, 0.0194, 0.5439], ["C", "2i", 0.0939, 0.2767, 0.2168], ["C", "2i", 0.1339, 0.5291, 0.2035], ["C", "2i", 0.1725, 0.172, 0.5762], ["C", "2i", 0.2069, 0.6197, 0.9295], ["C", "2i", 0.3105, 0.2897, 0.2992], ["C", "2i", 0.436, 0.0848, 0.8778], ["C", "2i", 0.4442, 0.0075, 0.0442], ["C", "2i", 0.448, 0.4272, 0.3342], ["H", "2i", -0.0118, 0.1706, 0.1909], ["H", "2i", 0.0742, 0.6295, 0.1718], ["H", "2i", 0.0587, 0.6712, 0.9854], ["H", "2i", 0.1336, 0.9379, 0.5944], ["H", "2i", 0.2407, 0.4474, 0.5656], ["H", "2i", 0.2405, 0.6346, 0.5531], ["H", "2i", 0.2836, 0.5156, 0.9529], ["H", "2i", 0.2643, 0.0901, 0.0614], ["H", "2i", 0.381, 0.1973, 0.3385], ["H", "2i", 0.4416, 0.6877, 0.925], ["H", "2i", 0.452, 0.6433, 0.3105], ["H", "2i", 0.4376, 0.0963, 0.7384], ["O", "2i", 0.0835, 0.2703, 0.5237], ["O", "2i", 0.2726, 0.1926, 0.8917], ["O", "2i", 0.3516, 0.194, 0.6568], ["O", "2i", 0.5239, 0.0339, 0.7924], ["N", "2i", 0.3265, 0.5502, 0.5896], ["N", "2i", 0.3443, 0.5417, 0.286]], "relaxed_in": "r²SCAN+rVV10", "starting_structure": "a measured one from the Crystallography Open Database"}, "values": {"refractive_index_at_long_wavelengths": 1.73, "electronic_permittivity": 3.01, "refractive_index_at_589_nm": 1.78, "refractive_index_at_589_nm_by_polarisation": {"at 27° from a": 1.56, "perpendicular to the ac plane": 1.79, "at 31° from c": 1.98}, "birefringence_at_long_wavelengths": 0.371, "birefringence_at_589_nm": 0.427, "abbe_number": 19, "onset_of_direct_absorption_at_1_per_μm_eV": 3.89, "onset_above_band_gap_eV": 1.22, "onset_of_direct_absorption_at_10_per_μm_eV": 3.94, "direct_absorption_at_589_nm_per_μm": 0, "efficiency_of_an_ideal_solar_cell_0.5_μm_thick_by_direct_absorption_percent": 1.4}, "ground_state": {"method": "r²SCAN+rVV10", "program": "dft", "energy_above_hull_meV_per_atom": 167, "magnetic_order": "none"}, "notes_on_the_results": {"notes": ["Every transition is moved up by 0.83 eV, which makes the least direct gap 2.83 eV, as in HSE06. The band gap in HSE06 is 2.66 eV, and without phonons nothing is absorbed between the two.", "The transition across r²SCAN+rVV10's least direct gap, at the zone-boundary point k = (0.5, 0, 0), is weak: its Kane energy 2|p|²/m is 0.01 eV, as a mean over polarisations. The first transition at that point whose mean Kane energy is 1 eV or more lies 1.93 eV higher.", "Direct absorption that is under 1 per μm, but can still matter in a thick piece, begins at the least direct gap of 2.83 eV.", "Some polarisation reaches 1 per μm at 3.21 eV, but from 3.27 to 3.87 eV none does, and only at 4.42 eV do they all. The first polarisation lies at 40° from c and the last at 51° from c, 48° apart. In between, the strongest absorption falls back to 0.38 per μm, at 3.83 eV.", "Up to 10 eV, the mean ε₂, smoothed by 0.1 eV, has 6 peaks, of which the lowest in energy and the most prominent are 1.6 at 4.2 eV, 3.7 at 5.7 eV, 1.2 at 7.6 eV and 2.1 at 8.6 eV.", "Sunlight (AM1.5G) offers 4.4 mA/cm² above the band gap of 2.66 eV, of which a film 500 nm thick on a mirror, with no reflection at its front, absorbs 0.6 by direct transitions. With only the radiative loss of a perfect absorber with that gap, a film's efficiency would be 1.4%.", "A weaker band lies below the main absorption, and the onset at 1 per μm may be either's.", "The remaining notes are on the crystal's structure and ground state.", "Its volume ends 5% smaller than in the measured structure from which it began. The calculation leaves out thermal and zero-point expansion.", "In our tests on crystals of molecules, so narrow a gap in r²SCAN+rVV10 was typically 25 to 40% narrower than HSE06's, which may itself be too narrow."]}, "run_times": {"this_property": ["HSE06 single point with band energies (56 atoms, 24 k-points, bands at 4 k-points): 36 s on 32 vCPUs (Intel Xeon).", "r²SCAN+rVV10 single point with independent-particle optics (56 atoms, 40 k-points, 213 bands, k·p interpolation between the k-points): 1.9 min on 16 vCPUs (Intel Xeon).", "r²SCAN+rVV10 single point with independent-particle optics (56 atoms, 40 k-points, 1 k-point for the optics, 71 empty bands): 45 s on 16 vCPUs (Intel Xeon).", "Together these used 61 vCPU-minutes."]}}